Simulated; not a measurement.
{"material": "amorphous SiO₂/largely crystalline HfO₂ with an oxide layer of 75% Nd and 25% Mo", "family": "dipole layers between amorphous silica and largely crystalline hafnia", "design": {"dopant": "Nd", "codopant": "Mo", "share": 25}, "added_cations_1e14_per_cm2": {"Mo": 1.81, "Nd": 5.44}, "method": "Learned potentials made this structure. NEP89 quenched the two films, and PET-MAD relaxed them, and then, with every mass set to 25 u, melted the middle of the stack at 5000 K, held it at 3200 K for 4.5 ps, cooled it to 1400 K in 9 ps and then to 100 K, and relaxed it. r²SCAN in our DFT code at 500 eV (PAW, Γ point, dipole correction) then relaxed it for up to 12 steps, towards 0.12 eV/Å. Atoms tagged 0 stayed where the potentials put them, and those tagged 2 moved as one body. The undoped stacks' and crystalline oxides' values were calculated beforehand in our DFT code, with the same PAW files. A threshold shift is the vacuum step of a blank, which is the same stack with a layer of HfO₂, less this stack's. The learned potential is poor for open 4f shells, so it melted La in place of Nd, and only the DFT relaxation tells the two apart. There Nd is trivalent, with its 4f electrons held in the core, so their levels are left out of the gap.", "check_against_measurements": "This method missed its check: for six elements, differences between mean shifts were 0.32 V off, where 0.25 was allowed and predicting no change gives 0.44. That supports a large change's direction, and not its size. The other quantities are unchecked. No measured shift was compared for Mo. No measured shift was compared for Nd.", "limits": "There is no silicon channel, gate metal or fixed charge, and the layer was put at the interface by hand. The potentials have no explicit long-range electrostatics. PET-MAD's energies favour large dipoles more than r²SCAN's do, so it probably exaggerates differences between layers. The slab's free faces can set its gap. The melt's height is fixed by an assumed volume for each oxide, which the added thickness mostly repeats.", "note": "This is one small glass. Its step scatters from glass to glass by 0.6 to 1.2 V, depending on the layer, so only the mean of many is a prediction. A state's shares are as our DFT code divides it among the atoms, and another division would give other shares.", "caution": "Some of these results are doubtful; see the notes after them.", "zero_of_the_shifts": "The blank only adds HfO₂ to HfO₂, which should shift nothing, yet its vacuum step lies 0.26 ± 0.05 V from that of the stack with no layer, for an unknown cause. So the zero of these shifts is unsure by about that much, and those from the blank were mostly more negative than the measured ones.", "threshold_shift_of_all_cells_V": {"mean": -0.444, "standard_error": 0.076, "cells": 126, "mean_from_the_stack_with_no_layer": -0.181}, "r2SCAN": {"vacuum_step_hafnia_less_silica_eV": -1.173, "slab_gap_eV": 2.701, "highest_filled_state_shares": {"O": 0.96, "Si": 0.02, "Hf": 0.01, "Nd": 0.01, "Mo": 0.0}, "lowest_empty_state_shares": {"O": 0.39, "Si": 0.01, "Hf": 0.02, "Nd": 0.01, "Mo": 0.57}, "threshold_shift_V": -0.618, "largest_force_left_eV_per_angstrom": 0.114, "dopants": {"Mo": {"effective_coordination_number": 4.01, "oxygen_bond_angstrom": 1.787, "share_of_its_oxygens_on_Si": 0.22, "share_of_its_oxygens_on_Hf": 0.22}, "Nd": {"effective_coordination_number": 5.15, "oxygen_bond_angstrom": 2.347, "share_of_its_oxygens_on_Si": 0.34, "share_of_its_oxygens_on_Hf": 0.55}}, "Si_O_Si_bridges": 43, "oxygens_on_one_Si": 10, "O_O_bonds": 0}, "structure_from_the_learned_potentials": {"cell_angstrom": [10.5, 10.5, 30.0], "elements": "O O Si O Si O Si O O O O Si O Si O O Si O O O O O O Si O O O O Si O O O Si Si Si O O Si O O Si O Si O O Si Si O O Si O Si Si O Si Si O O O O O O O O O O O Si O O Si Si Hf O O Hf O Hf Hf O O O O O O Hf O Hf O O O O O Hf Hf O Hf Hf O O Hf Hf O O Hf Hf Hf O O Hf O Hf O O O O O O Hf Hf O O O Hf O Hf O O O O O O O O O O O O Hf O O O Hf Hf O O O Nd Mo O O Nd Mo Nd Nd O Nd Nd O O O O O O O O O", "tags": "11100011000100101010111111001111011110100100110001010000101110011011010122222211221222221121222212211121121121211122221212121121112111112112112111111111111111111111111", "positions_angstrom": [[7.386, 2.826, 10.443], [3.521, 6.358, 9.512], [8.836, 6.448, 10.835], [10.055, 2.446, 9.099], [4.059, 4.326, 6.149], [10.076, 6.903, 7.94], [4.275, 7.113, 10.728], [7.136, 3.578, 18.144], [9.13, 8.247, 6.062], [6.52, 6.773, 7.903], [8.006, 0.011, 5.994], [5.353, 0.164, 11.513], [5.602, 4.932, 6.083], [1.937, 6.441, 5.841], [1.1, 7.659, 9.859], [5.473, 0.71, 6.731], [6.207, 5.266, 11.732], [7.048, 4.171, 8.135], [4.867, 6.153, 12.039], [9.766, 10.467, 7.847], [9.041, 0.381, 10.318], [5.532, 1.728, 11.926], [4.713, 0.139, 9.991], [3.927, 1.48, 9.457], [5.101, 2.545, 9.104], [6.858, 10.03, 11.577], [3.003, 5.303, 5.303], [2.064, 6.485, 7.466], [6.909, 2.557, 11.985], [7.535, 6.122, 11.747], [1.177, 4.625, 8.902], [3.255, 7.991, 11.557], [3.913, 1.186, 6.575], [8.371, 0.168, 11.797], [6.342, 3.522, 9.405], [2.561, 8.917, 18.889], [4.162, 10.185, 12.472], [9.46, 9.825, 6.357], [5.833, 4.808, 10.231], [7.665, 1.368, 8.188], [1.809, 9.397, 6.098], [8.196, 7.576, 9.785], [6.841, 5.403, 7.08], [6.835, 9.361, 8.107], [8.087, 1.621, 12.58], [0.044, 3.88, 9.82], [6.793, 7.977, 8.962], [0.389, 10.054, 5.573], [3.007, 0.001, 5.866], [8.026, 5.295, 15.158], [3.948, 2.685, 5.856], [2.8, 4.988, 8.986], [1.074, 7.456, 8.301], [0.328, 6.162, 5.536], [9.141, 1.09, 8.863], [9.542, 6.713, 6.414], [2.944, 3.518, 12.818], [3.537, 4.511, 7.629], [6.639, 6.02, 14.858], [6.481, 3.962, 12.682], [9.407, 5.035, 10.157], [3.166, 1.264, 8.021], [1.465, 8.93, 7.661], [0.806, 3.378, 11.178], [5.558, 7.893, 10.05], [2.218, 7.992, 5.336], [9.447, 9.869, 12.644], [10.221, 6.425, 13.547], [8.254, 5.712, 6.3], [3.206, 4.059, 10.255], [6.946, 0.243, 7.237], [2.43, 3.17, 11.364], [9.864, 8.76, 24.26], [2.86, 2.263, 22.691], [8.109, 4.667, 24.687], [8.112, 0.852, 23.172], [9.858, 2.265, 22.688], [4.611, 0.852, 23.175], [8.2, 5.068, 19.339], [8.118, 1.045, 20.974], [2.86, 7.51, 22.675], [1.112, 9.904, 24.692], [8.425, 8.752, 16.701], [8.115, 9.909, 24.693], [9.862, 4.983, 22.872], [6.362, 8.761, 24.264], [6.36, 10.237, 22.882], [1.113, 6.098, 23.155], [7.895, 3.519, 20.6], [10.075, 3.976, 19.405], [4.608, 9.908, 24.697], [4.58, 8.888, 20.549], [9.867, 7.511, 22.672], [2.862, 3.516, 24.273], [6.361, 3.519, 24.268], [8.109, 2.223, 24.644], [3.067, 2.312, 20.53], [9.86, 3.517, 24.27], [9.863, 10.237, 22.876], [6.505, 6.153, 18.94], [4.537, 10.002, 18.852], [2.708, 7.672, 17.054], [4.613, 2.221, 24.648], [8.14, 6.252, 21.01], [6.32, 7.613, 20.45], [1.112, 0.852, 23.17], [9.686, 2.315, 20.546], [3.02, 7.873, 14.89], [1.112, 7.462, 24.63], [9.826, 7.814, 20.581], [1.112, 4.661, 24.688], [1.095, 5.323, 19.068], [2.903, 0.92, 19.082], [1.111, 6.144, 17.205], [6.362, 4.984, 22.867], [8.114, 7.468, 24.626], [6.357, 2.263, 22.688], [2.863, 4.981, 22.874], [2.918, 7.68, 20.592], [8.112, 6.101, 23.153], [8.604, 5.84, 16.599], [4.613, 4.665, 24.689], [10.196, 8.912, 18.828], [2.861, 8.759, 24.263], [1.121, 1.369, 21.002], [9.934, 7.458, 17.006], [1.107, 2.218, 24.645], [4.292, 8.993, 17.127], [8.084, 8.754, 20.58], [6.005, 1.018, 18.864], [6.364, 7.514, 22.674], [4.811, 3.426, 20.24], [1.104, 6.328, 20.886], [4.617, 1.047, 21.114], [1.08, 8.99, 20.984], [0.993, 8.731, 16.54], [4.615, 7.468, 24.626], [2.786, 1.668, 10.645], [6.311, 2.137, 20.552], [2.862, 10.236, 22.879], [6.26, 8.771, 18.71], [4.597, 6.411, 21.024], [4.612, 6.1, 23.153], [1.129, 10.309, 19.471], [7.717, 3.646, 15.388], [7.49, 1.066, 16.478], [3.26, 0.232, 15.239], [1.589, 9.439, 11.132], [3.658, 9.465, 14.191], [10.06, 1.097, 18.995], [1.724, 9.6, 13.353], [4.545, 4.85, 18.421], [6.823, 2.671, 16.622], [6.22, 7.776, 16.335], [8.125, 10.194, 18.582], [2.369, 3.803, 19.316], [10.483, 9.821, 14.694], [3.309, 5.5, 14.017], [9.881, 6.948, 11.997], [9.686, 6.487, 18.95], [5.372, 9.076, 14.5], [5.119, 2.855, 16.398], [9.974, 7.582, 14.692], [9.148, 5.262, 13.989], [1.23, 5.895, 13.595], [4.056, 6.155, 16.51], [2.921, 6.472, 18.933]]}, "structure_after_r2SCAN": {"cell_angstrom": [10.5, 10.5, 30.0], "elements": "O O Si O Si O Si O O O O Si O Si O O Si O O O O O O Si O O O O Si O O O Si Si Si O O Si O O Si O Si O O Si Si O O Si O Si Si O Si Si O O O O O O O O O O O Si O O Si Si Hf O O Hf O Hf Hf O O O O O O Hf O Hf O O O O O Hf Hf O Hf Hf O O Hf Hf O O Hf Hf Hf O O Hf O Hf O O O O O O Hf Hf O O O Hf O Hf O O O O O O O O O O O O Hf O O O Hf Hf O O O Nd Mo O O Nd Mo Nd Nd O Nd Nd O O O O O O O O O", "tags": "11100011000100101010111111001111011110100100110001010000101110011011010122222211221222221121222212211121121121211122221212121121112111112112112111111111111111111111111", "positions_angstrom": [[7.411, 2.795, 10.404], [3.501, 6.294, 9.564], [8.808, 6.396, 10.779], [10.055, 2.446, 9.099], [4.059, 4.326, 6.149], [10.076, 6.903, 7.94], [4.307, 7.045, 10.744], [7.045, 3.136, 17.822], [9.13, 8.247, 6.062], [6.52, 6.773, 7.903], [8.006, 0.011, 5.994], [5.304, 0.122, 11.427], [5.602, 4.932, 6.083], [1.937, 6.441, 5.841], [1.145, 7.709, 9.852], [5.473, 0.71, 6.731], [6.21, 5.188, 11.728], [7.048, 4.171, 8.135], [4.862, 6.058, 12.036], [9.766, 10.467, 7.847], [9.031, 0.357, 10.304], [5.502, 1.689, 11.806], [4.627, 0.074, 9.92], [3.915, 1.474, 9.439], [5.123, 2.49, 9.078], [6.784, 9.962, 11.452], [3.003, 5.303, 5.303], [2.064, 6.485, 7.466], [6.902, 2.479, 11.922], [7.503, 6.085, 11.691], [1.172, 4.623, 8.905], [3.337, 7.933, 11.622], [3.913, 1.186, 6.575], [8.297, 0.066, 11.738], [6.349, 3.488, 9.386], [2.481, 8.495, 18.58], [4.103, 10.187, 12.381], [9.46, 9.825, 6.357], [5.806, 4.745, 10.228], [7.665, 1.368, 8.188], [1.809, 9.397, 6.098], [8.196, 7.568, 9.768], [6.841, 5.403, 7.08], [6.835, 9.361, 8.107], [8.028, 1.508, 12.536], [0.03, 3.871, 9.808], [6.793, 7.977, 8.962], [0.389, 10.054, 5.573], [3.007, 0.001, 5.866], [7.939, 4.941, 14.943], [3.948, 2.685, 5.856], [2.794, 4.939, 8.997], [1.074, 7.456, 8.301], [0.328, 6.162, 5.536], [9.141, 1.09, 8.863], [9.542, 6.713, 6.414], [2.973, 3.309, 12.779], [3.537, 4.511, 7.629], [6.584, 5.727, 14.627], [6.488, 3.869, 12.64], [9.358, 4.992, 10.073], [3.166, 1.264, 8.021], [1.465, 8.93, 7.661], [0.786, 3.359, 11.165], [5.551, 7.851, 10.038], [2.218, 7.992, 5.336], [9.235, 9.67, 12.613], [10.208, 6.104, 13.408], [8.254, 5.712, 6.3], [3.193, 3.937, 10.214], [6.946, 0.243, 7.237], [2.393, 3.078, 11.338], [9.75, 8.285, 23.854], [2.746, 1.788, 22.286], [7.995, 4.192, 24.281], [7.998, 0.378, 22.766], [9.744, 1.79, 22.283], [4.497, 0.378, 22.769], [8.115, 4.651, 18.916], [8.012, 0.605, 20.56], [2.746, 7.036, 22.269], [0.998, 9.43, 24.286], [8.292, 8.409, 16.398], [8.001, 9.434, 24.287], [9.748, 4.508, 22.466], [6.248, 8.286, 23.858], [6.246, 9.762, 22.477], [1.0, 5.623, 22.749], [7.81, 3.098, 20.21], [9.985, 3.552, 19.011], [4.494, 9.433, 24.292], [4.49, 8.426, 20.225], [9.753, 7.036, 22.266], [2.748, 3.041, 23.867], [6.247, 3.044, 23.862], [7.996, 1.748, 24.238], [2.957, 1.88, 20.108], [9.746, 3.042, 23.865], [9.749, 9.762, 22.471], [6.376, 5.712, 18.55], [4.451, 9.594, 18.568], [2.609, 7.33, 16.738], [4.499, 1.746, 24.242], [8.019, 5.81, 20.611], [6.219, 7.155, 20.067], [0.998, 0.377, 22.765], [9.577, 1.882, 20.13], [2.844, 7.641, 14.628], [0.998, 6.987, 24.225], [9.703, 7.394, 20.218], [0.998, 4.186, 24.283], [1.0, 4.906, 18.676], [2.789, 0.496, 18.673], [0.999, 5.827, 16.86], [6.248, 4.509, 22.461], [8.001, 6.994, 24.22], [6.243, 1.788, 22.282], [2.75, 4.506, 22.469], [2.818, 7.229, 20.218], [7.998, 5.626, 22.747], [8.496, 5.436, 16.41], [4.499, 4.19, 24.283], [10.023, 8.507, 18.492], [2.748, 8.284, 23.857], [1.004, 0.922, 20.583], [9.833, 7.137, 16.734], [0.994, 1.743, 24.239], [4.218, 8.596, 16.836], [7.963, 8.326, 20.228], [5.931, 0.576, 18.513], [6.25, 7.039, 22.268], [4.7, 2.976, 19.82], [1.016, 5.874, 20.506], [4.504, 0.593, 20.694], [0.956, 8.572, 20.598], [0.911, 8.487, 16.38], [4.501, 6.993, 24.22], [2.722, 1.578, 10.598], [6.215, 1.735, 20.164], [2.748, 9.761, 22.473], [6.163, 8.348, 18.372], [4.484, 5.931, 20.621], [4.498, 5.625, 22.748], [1.006, 9.873, 19.055], [7.593, 3.291, 15.118], [7.256, 0.664, 16.148], [3.313, -0.062, 15.124], [1.908, 9.508, 10.972], [3.598, 9.221, 13.994], [9.924, 0.678, 18.569], [1.681, 9.547, 13.167], [4.442, 4.469, 18.077], [6.645, 2.291, 16.298], [6.144, 7.474, 16.05], [7.985, 9.786, 18.278], [2.284, 3.394, 18.918], [10.421, 9.476, 14.483], [3.317, 5.317, 13.862], [9.884, 6.778, 11.932], [9.612, 6.071, 18.621], [5.29, 8.708, 14.231], [4.937, 2.607, 16.175], [9.957, 7.237, 14.572], [9.094, 4.953, 13.802], [1.193, 5.56, 13.439], [3.955, 5.797, 16.137], [2.831, 6.047, 18.551]]}, "notes_on_the_results": {"known_limit": "Where our DFT code holds a lanthanide's 4f shell in the core, it uses pslibrary's PAW files with an added f projector. That projector was set by agreement with VASP, so a repeat in VASP isn't wholly independent. "}, "run_times": ["melt and quench of 2 cells with the learned potential PET-MAD, 64 runs (167 atoms): 3,159 to 6,174 s each on 4 vCPUs (AMD EPYC).", "r²SCAN relaxation in our DFT code, 128 runs (167 atoms): 173 to 892 s each on 16 vCPUs (AMD EPYC, Intel Xeon).", "HSE06 single point in our DFT code, 4 runs (167 atoms): 528 to 905 s each on 16 vCPUs (AMD EPYC)."]}